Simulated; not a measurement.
{"formula": "HfNiRuGa", "space_group": "F-43m", "property": "orbital make-up of the electronic states", "method": {"name": "r²SCAN, with Löwdin's projections of the states", "program": "our DFT code", "known_error": "In our tests on 61 crystals, our DFT code and VASP agreed within 0.05 eV on a centre and 1 point on a share nine times in ten, but another choice of orbitals often changes a share by 10 to 60% of itself, and typically moves a centre by 0.1 eV, or by 0.3 for an early metal's d and 0.7 for a metal's p."}, "notes": ["Our DFT code projects the states on free atoms' orbitals, made orthogonal by Löwdin's method, and our own script averages over energy, so counts and shares are approximate.", "A shell's centre is the mean energy of the middle 80% of its filled states, over all its element's atoms, and its marks are the means around their 10% and 90% points. Its count includes its share of the bonds, so a formally empty shell has one too.", "Energies are from the Fermi level, and states are counted down to −12 eV, or −17 for Hf 5d, Ga 4s and Ga 4p. A shell may have gaps between its marks, so its centre is a mean and needn't be a level. Weight in a distant band can pull a mark far out, and the centre too.", "Densities of states are of both spins, and are converged to about 5%, except beside narrow peaks and in dips. Those at the Fermi level are averaged over about 0.1 eV, so beside a steep edge they take in its tail.", "The rest of the states lies in shells that aren't named, such as most elements' outer s, or in no orbital, as between the atoms. Most metals' empty p shells aren't projected on, so their neighbours' counts and shares take in part of that weight.", "These states are calculated without spin–orbit coupling, which would split Hf 5d."], "caution": "The crystal's structure or ground state is in some doubt; see the notes after the results.", "values": {"filled_shells": {"Hf 5d": {"electrons_per_atom": 3.0, "centre_eV": -3.2, "lower_mark_eV": -6.4, "upper_mark_eV": -1.0}, "Ni 3d": {"electrons_per_atom": 8.8, "centre_eV": -2.6, "lower_mark_eV": -3.8, "upper_mark_eV": -1.5}, "Ru 4d": {"electrons_per_atom": 7.5, "centre_eV": -2.64, "lower_mark_eV": -4.7, "upper_mark_eV": -1.3}, "Ga 4s": {"electrons_per_atom": 1.1, "centre_eV": -7.72, "lower_mark_eV": -9.1, "upper_mark_eV": -3.1}, "Ga 4p": {"electrons_per_atom": 2.4, "centre_eV": -3.84, "lower_mark_eV": -6.0, "upper_mark_eV": -1.1}}, "states_at_the_fermi_level_per_eV_per_atom": 0.58, "mean_states_per_eV_per_atom_in_ranges_from_the_fermi_level": {"−1.5 to 0 eV": 0.5, "−0.3 to 0 eV": 0.41, "0 to 0.3 eV": 0.7, "0 to 1.5 eV": 0.51}, "shares_at_the_fermi_level_percent": {"Ni 3d": 35, "Ru 4d": 26, "Hf 5d": 19, "Ga 4p": 13, "Ga 4s": 1, "the rest": 7}, "states_at_the_fermi_level_per_eV_per_atom_of_its_element": {"Hf 5d": 0.44, "Ni 3d": 0.81, "Ru 4d": 0.61, "Ga 4s": 0.02, "Ga 4p": 0.3}}, "structure": {"cell": {"a": 6.153}, "sites": [["Hf", "4a", 0, 0, 0], ["Ni", "4c", 0.25, 0.25, 0.25], ["Ru", "4d", 0.75, 0.75, 0.75], ["Ga", "4b", 0.5, 0.5, 0.5]], "relaxed_in": "r²SCAN", "starting_structure": "a calculated one from the Open Quantum Materials Database"}, "ground_state": {"method": "r²SCAN", "program": "our DFT code", "energy_above_hull_meV_per_atom": 86, "magnetic_order": "ferromagnetic", "kind_of_order_is_decided_in_this_method": false}, "notes_on_the_results": {"notes": ["Within 1.5 eV of the Fermi level the density of states, per eV and atom and averaged over about 0.1 eV, is highest (1.20) at the lower end of that range. Within 1.5 eV of the Fermi level it is lowest (0.091) at +1.40 eV.", "The remaining notes are on the crystal's structure and ground state.", "The magnetic order is undecided, since the lowest states are too close to rank with confidence. DFT often gives a metal weak moments that the real one lacks, so this one's may not be real."]}, "run_times": {"this_property": ["Our DFT code, r²SCAN single point with density of states (4 atoms, 10×10×10 k-mesh, 19×19×19 k-mesh for the density of states, spin-polarised): 73 s on 4 vCPUs (Intel Xeon)."]}}